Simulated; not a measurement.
{"formula": "Ca2Ga2GeO7", "space_group": "P2_1", "property": "Seebeck coefficient against doping and temperature", "of": {"carriers": "electrons"}, "method": {"name": "Boltzmann equation at a constant relaxation time, on r²SCAN's bands with spin–orbit coupling", "program": "The DFT code and BoltzTraP2 26.3.1", "known_error": "In our only tests with gaps over 1 eV in r²SCAN, on three oxides and TiCoSb, whose gaps reach 2.2 eV, it fell short of all 14 measured coefficients, typically by a third."}, "notes": ["BoltzTraP2 interpolated the bands from 116 k-points that symmetry leaves distinct, and misses further points near the edges by about 2 meV.", "Each mass is that of one parabolic band with as many electrons and the same conductivity or Seebeck coefficient.", "The values without an axis are for grains of all orientations side by side. In so low a symmetry the axes are the conductivity's principal ones, which are found anew at each doping and temperature.", "While one sign of carrier conducts, the coefficient depends on how the relaxation time changes with energy, and not on its length. The second set of values has scattering in proportion to the density of states, which in doped crystals missed measurements by more, nearly always falling short, and sometimes had the wrong sign.", "The highest power factor is sought among the dopings of 10¹⁷ to 10²¹ per cm³ that give the coefficient the carriers' own sign, and leave the Fermi level within 0.5 eV of the gap.", "Doping only moves the Fermi level in the static crystal's bands, which is crude at 10²¹ per cm³. Phonon drag and polarons are left out, and whether the crystal can be so doped or so heated isn't calculated.", "The remaining notes are on the crystal's structure and ground state.", "The gap in r²SCAN is typically 20 to 30% too narrow, by our tests."], "caution": "Some of these results are doubtful; see the notes after them.", "values": {"net_doping_per_cm3": [1e+18, 1e+19, 1e+20, 1e+21], "seebeck_coefficient_microvolt_per_K": {"300 K": [-377, -189, -57, null], "600 K": [-468, -273, -107, null], "900 K": [-522, -326, -147, null]}, "seebeck_coefficient_with_scattering_by_density_of_states_microvolt_per_K": {"300 K": [-327, -147, -34, null], "600 K": [-417, -225, -71, null], "900 K": [-470, -275, -104, null]}, "seebeck_coefficient_by_axis_microvolt_per_K": {"best conducting": {"300 K": [-377, -189, -58, null], "600 K": [-468, -274, -107, null], "900 K": [-522, -326, -148, null]}, "second": {"300 K": [-377, -189, -57, null], "600 K": [-468, -273, -108, null], "900 K": [-523, -327, -149, null]}, "third": {"300 K": [-377, -189, -57, null], "600 K": [-467, -273, -106, null], "900 K": [-521, -325, -145, null]}}, "conductivity_over_relaxation_time_1e18_per_ohm_m_s": {"300 K": [0.068, 0.68, 6.3, null], "600 K": [0.066, 0.65, 6.2, null], "900 K": [0.064, 0.63, 6.1, null]}, "conductivity_over_relaxation_time_by_axis_1e18_per_ohm_m_s": {"best conducting": {"300 K": [0.07, 0.69, 6.5, null], "600 K": [0.068, 0.67, 6.4, null], "900 K": [0.065, 0.65, 6.3, null]}, "second": {"300 K": [0.069, 0.68, 6.3, null], "600 K": [0.066, 0.66, 6.3, null], "900 K": [0.064, 0.64, 6.2, null]}, "third": {"300 K": [0.066, 0.65, 6.1, null], "600 K": [0.063, 0.63, 5.9, null], "900 K": [0.061, 0.61, 5.8, null]}}, "fermi_level_above_the_conduction_band_bottom_eV": {"300 K": [-0.05, 0.02, 0.18, null], "600 K": [-0.15, -0.02, 0.17, null], "900 K": [-0.28, -0.09, 0.15, null]}, "conductivity_mass_in_electron_masses": {"300 K": [0.41, 0.42, 0.45, null], "600 K": [0.43, 0.43, 0.45, null], "900 K": [0.44, 0.45, 0.46, null]}, "seebeck_mass_in_electron_masses": {"300 K": [0.4, 0.4, 0.42, null], "600 K": [0.41, 0.41, 0.42, null], "900 K": [0.42, 0.42, 0.43, null]}, "highest_power_factor_over_relaxation_time_1e10_W_per_m_K2_s": {"300 K": 2.6, "600 K": 7.3, "900 K": 13}, "doping_at_that_power_factor_per_cm3": {"300 K": 2e+19, "600 K": 7e+19, "900 K": 1e+20}, "seebeck_coefficient_at_that_power_factor_microvolt_per_K": {"300 K": -130, "600 K": -130, "900 K": -132}, "gap_of_these_bands_eV": 3.9}, "structure": {"cell": {"a": 5.183, "b": 7.878, "c": 7.905, "beta": 91.38}, "sites": [["Ca", "2a", 0.004, 0, 0.3942], ["Ca", "2a", 0.0259, 0.317, 0.0704], ["Ga", "2a", 0.4695, 0.5233, 0.8966], ["Ga", "2a", 0.497, 0.6673, 0.2558], ["Ge", "2a", 0.4519, 0.812, 0.6072], ["O", "2a", 0.1869, 0.024, 0.1109], ["O", "2a", 0.2168, 0.3074, 0.3912], ["O", "2a", 0.2901, 0.3332, 0.8206], ["O", "2a", 0.2979, 0.5661, 0.0931], ["O", "2a", 0.2815, 0.7479, 0.4204], ["O", "2a", 0.2994, 0.0097, 0.6331], ["O", "2a", 0.3025, 0.6859, 0.7609]], "relaxed_in": "r²SCAN", "starting_structure": "a calculated one from the Materials Project"}, "ground_state": {"method": "r²SCAN", "program": "dft", "energy_above_hull_meV_per_atom": 23, "magnetic_order": "none"}, "notes_on_the_results": {"notes": ["The bands have a gap of 3.90 eV, against a gap of 3.90 eV without spin–orbit coupling.", "Within 0.3 eV of their bottom, the conduction bands have minima at Γ (one valley).", "A null Seebeck coefficient at one doping is where the Fermi level would lie over 0.5 eV beyond the gap, which wasn't calculated."]}, "run_times": {"this_property": ["r²SCAN+SOC single point with band energies, 3 runs (24 atoms, 36 k-points): from 55 s (bands at 36 k-points) to 1.8 min (bands at 76 k-points) on 16 vCPUs (Intel Xeon), summing to 3.9 min.", "BoltzTraP2, band interpolation and Boltzmann transport (24 atoms, 34 bands, 116 irreducible k-points): 7 s on 4 vCPUs (Intel Xeon).", "BoltzTraP2, band interpolation and search for valleys (24 atoms, 34 bands, 116 irreducible k-points): 3 s on 4 vCPUs (Intel Xeon).", "Together these used 63 vCPU-minutes."]}}